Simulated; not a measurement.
{"material": "amorphous SiZrO₄ on InP", "family": "amorphous insulators on silicon, germanium and other cubic channels", "design": {"channel": "InP", "host": "Si", "guest": "Zr", "share": 0.5, "nitrogen": 0}, "what": "one cell of amorphous SiZrO₄", "formula": "Zr18O72Si18", "method": "Quenched from the melt with the learned potential PET-MAD, which also gave the vibrations, and relaxed with its cell in r²SCAN (our DFT code). The gap with vibrations is from one snapshot, so its difference from the gap at rest is noisy. A gap is at Γ. It passes over one filled level for every 20 anions, and up to as many empty ones that are spread over fewer than ten atoms. The optical permittivity is from r²SCAN in VASP.", "check_against_measurements": {"summary": "This method failed its check, against internal photoemission from one group on 12 channels and photoemission from seven groups on silicon. Between channels, a change in the insulator's conduction edge over the channel's valence edge was 0.68 eV off (root mean square), where 0.5 was allowed and predicting no change gives 0.70. A change of insulator was 0.69 eV off for electrons, against 0.64, and 0.87 for holes, against 0.92. Without silica, both were about twice as far off as predicting no change. Against internal photoemission, the conduction edges of insulators other than silica lay 0.5 eV too low on silicon, on average, and 0.5 eV too high on germanium. Barriers for holes were 0.7 eV too high on average, and Al₂O₃'s and HfO₂'s on silicon 0.9 to 2.3 eV too high. Nine of the alloy channels weren't compared, SiGe among them. The channel's gap, which the barrier for electrons subtracts, is unchecked, as are the density, the permittivity and the bonds.", "properties": {}}, "caveats": ["By our own rule, a cell is partly crystallised if its cations' strongest Bragg peak is over half a perfect crystal's. Glassy ones have 0.15 to 0.4 of it, and some lie between.", "The hybrid's gaps of these glasses can miss those of real films by about 2 eV either way. Silica's is 9.9 eV against a measured 8.9 (Afanas'ev and Stesmans, 2000)."], "quench_ps": 13.8, "partly_crystallised": false, "density_g_cm3": 3.383, "optical_permittivity_zz": 2.992, "gap_ev": {"r2scan": 4.615, "hse06": 5.742, "dielectric_dependent_pbe0": 7.359, "dielectric_dependent_pbe0_with_vibrations": 7.357}, "cations": {"Si": {"anions_around": 4.0, "median_bond_angstrom": 1.627}, "Zr": {"anions_around": 5.944, "median_bond_angstrom": 2.106}}, "largest_force_left_ev_angstrom": 0.033, "structure_from_learned_potential": {"lattice_angstrom": [[11.753, 0.0, 0.0], [0.0, 11.753, 0.0], [0.0, 0.0, 11.753]], "sites_fractional": [["Si", 0.3021, 0.5363, 0.2577], ["O", 0.523, 0.4355, 0.1415], ["O", 0.4523, 0.2717, 0.3076], ["Si", 0.1782, 0.2572, 0.769], ["O", 0.2987, 0.3829, 0.9873], ["O", 0.0497, 0.0308, 0.3545], ["O", 0.3677, 0.8623, 0.1682], ["Zr", 0.6445, 0.1276, 0.5831], ["O", 0.4531, 0.2431, 0.9744], ["O", 0.7186, 0.0108, 0.9486], ["O", 0.0038, 0.8192, 0.2677], ["O", 0.967, 0.8137, 0.6235], ["O", 0.7447, 0.1454, 0.4497], ["O", 0.4006, 0.6116, 0.1939], ["Zr", 0.1739, 0.1046, 0.241], ["Si", 0.0597, 0.7356, 0.6958], ["Zr", 0.8339, 0.9279, 0.6502], ["O", 0.654, 0.9365, 0.5618], ["Si", 0.0986, 0.5873, 0.5244], ["Zr", 0.3564, 0.188, 0.4402], ["O", 0.8432, 0.3062, 0.757], ["Si", 0.7156, 0.8843, 0.8972], ["Zr", 0.5812, 0.1209, 0.0004], ["O", 0.2302, 0.557, 0.5458], ["O", 0.1261, 0.3354, 0.6684], ["O", 0.5952, 0.8633, 0.8383], ["O", 0.5945, 0.6434, 0.0835], ["Zr", 0.8099, 0.1673, 0.8483], ["O", 0.0289, 0.7244, 0.8281], ["O", 0.0139, 0.6465, 0.1011], ["O", 0.9222, 0.4987, 0.2232], ["O", 0.917, 0.0079, 0.1658], ["Si", 0.3847, 0.3324, 0.892], ["Si", 0.4438, 0.885, 0.0565], ["O", 0.4456, 0.4958, 0.5888], ["Zr", 0.6288, 0.2201, 0.3197], ["O", 0.4931, 0.6792, 0.7755], ["O", 0.2333, 0.8683, 0.425], ["O", 0.6586, 0.2153, 0.8831], ["Zr", 0.9117, 0.1259, 0.3987], ["Si", 0.9454, 0.523, 0.0864], ["O", 0.6548, 0.7525, 0.4397], ["Si", 0.5312, 0.5655, 0.1796], ["Zr", 0.2997, 0.9015, 0.5992], ["Zr", 0.0537, 0.8812, 0.4525], ["Zr", 0.0217, 0.6428, 0.2787], ["O", 0.4692, 0.4265, 0.8435], ["Si", 0.3377, 0.4784, 0.5082], ["O", 0.6595, 0.2855, 0.6345], ["O", 0.9561, 0.2946, 0.3938], ["Zr", 0.4116, 0.3067, 0.1443], ["Zr", 0.8484, 0.434, 0.3921], ["Si", 0.0598, 0.0774, 0.6496], ["O", 0.9836, 0.8525, 0.036], ["Zr", 0.5321, 0.5249, 0.7289], ["O", 0.5303, 0.1625, 0.4634], ["O", 0.3968, 0.8824, 0.7372], ["O", 0.8266, 0.4167, 0.5565], ["O", 0.1843, 0.7815, 0.6621], ["O", 0.0384, 0.1975, 0.1566], ["O", 0.4501, 0.0128, 0.0079], ["O", 0.295, 0.3454, 0.5092], ["O", 0.0434, 0.4839, 0.4485], ["O", 0.0409, 0.6068, 0.6459], ["O", 0.4146, 0.7999, 0.9514], ["O", 0.1182, 0.2632, 0.8928], ["O", 0.5761, 0.8658, 0.102], ["O", 0.8946, 0.9685, 0.4913], ["O", 0.8236, 0.6152, 0.3779], ["O", 0.2768, 0.414, 0.1999], ["Zr", 0.149, 0.3134, 0.0481], ["O", 0.8191, 0.8453, 0.8137], ["O", 0.952, 0.0372, 0.7253], ["O", 0.5494, 0.9335, 0.3498], ["O", 0.2626, 0.203, 0.1306], ["O", 0.3424, 0.0626, 0.5526], ["O", 0.0129, 0.1686, 0.5539], ["O", 0.4445, 0.8366, 0.5009], ["O", 0.7355, 0.753, 0.2231], ["O", 0.8233, 0.1774, 0.2442], ["O", 0.1238, 0.977, 0.5804], ["O", 0.7467, 0.7873, 0.9989], ["O", 0.6072, 0.5875, 0.2952], ["O", 0.3146, 0.2773, 0.7866], ["O", 0.364, 0.5165, 0.3798], ["O", 0.7047, 0.3644, 0.343], ["Si", 0.5794, 0.8662, 0.4672], ["Si", 0.6616, 0.7602, 0.107], ["O", 0.8536, 0.5682, 0.9955], ["O", 0.1829, 0.6044, 0.2673], ["O", 0.1844, 0.2135, 0.3859], ["O", 0.3324, 0.0629, 0.3117], ["Si", 0.4692, 0.8055, 0.8234], ["O", 0.0665, 0.6989, 0.4452], ["Si", 0.706, 0.6754, 0.3371], ["Si", 0.7601, 0.3763, 0.6709], ["Zr", 0.9212, 0.7259, 0.9527], ["Si", 0.9077, 0.1442, 0.1373], ["O", 0.1608, 0.1268, 0.7271], ["O", 0.6951, 0.4869, 0.7224], ["O", 0.1394, 0.9623, 0.1565], ["O", 0.5853, 0.1869, 0.1548], ["Si", 0.0134, 0.9089, 0.1565], ["O", 0.742, 0.0641, 0.7151], ["O", 0.8705, 0.1767, 0.0105], ["Zr", 0.3776, 0.9019, 0.3307], ["Zr", 0.102, 0.3152, 0.4995], ["O", 0.0264, 0.4247, 0.043]]}, "structure_after_r2scan": {"lattice_angstrom": [[11.404, 0.028, -0.149], [0.028, 12.053, 0.343], [-0.149, 0.343, 11.796]], "sites_fractional": [["Si", 0.3037, 0.5414, 0.2594], ["O", 0.5268, 0.4458, 0.1453], ["O", 0.4564, 0.2758, 0.3079], ["Si", 0.1712, 0.2541, 0.7684], ["O", 0.2853, 0.3859, 0.9817], ["O", 0.0458, 0.0313, 0.3522], ["O", 0.3654, 0.8661, 0.1675], ["Zr", 0.6366, 0.1242, 0.585], ["O", 0.449, 0.251, 0.9844], ["O", 0.716, 0.0096, 0.9461], ["O", 0.007, 0.8224, 0.2656], ["O", 0.9648, 0.8081, 0.6214], ["O", 0.7516, 0.1521, 0.4637], ["O", 0.4034, 0.6182, 0.1958], ["Zr", 0.1712, 0.1097, 0.2436], ["Si", 0.065, 0.7297, 0.6921], ["Zr", 0.8356, 0.9258, 0.6507], ["O", 0.6619, 0.9313, 0.5594], ["Si", 0.0955, 0.5842, 0.5266], ["Zr", 0.3607, 0.1875, 0.4374], ["O", 0.8335, 0.2909, 0.7456], ["Si", 0.7204, 0.8863, 0.9024], ["Zr", 0.5739, 0.1214, 0.0022], ["O", 0.2303, 0.5463, 0.5464], ["O", 0.1203, 0.3323, 0.6626], ["O", 0.5992, 0.8554, 0.8432], ["O", 0.6045, 0.65, 0.091], ["Zr", 0.7987, 0.1591, 0.8467], ["O", 0.0437, 0.7245, 0.826], ["O", 0.0175, 0.6513, 0.1041], ["O", 0.9127, 0.5094, 0.221], ["O", 0.9134, 0.003, 0.1479], ["Si", 0.3772, 0.3361, 0.8946], ["Si", 0.4413, 0.8851, 0.0549], ["O", 0.4496, 0.4935, 0.5933], ["Zr", 0.6359, 0.2121, 0.3143], ["O", 0.4918, 0.6786, 0.7845], ["O", 0.2335, 0.8767, 0.4239], ["O", 0.6403, 0.2041, 0.8678], ["Zr", 0.9153, 0.1291, 0.4066], ["Si", 0.9445, 0.5336, 0.0866], ["O", 0.6603, 0.748, 0.447], ["Si", 0.5368, 0.5703, 0.1846], ["Zr", 0.3063, 0.9037, 0.5976], ["Zr", 0.0554, 0.8793, 0.4556], ["Zr", 0.0153, 0.6486, 0.2821], ["O", 0.4629, 0.4303, 0.8463], ["Si", 0.341, 0.4731, 0.5091], ["O", 0.6388, 0.2798, 0.625], ["O", 0.9561, 0.2993, 0.3887], ["Zr", 0.4095, 0.3214, 0.147], ["Zr", 0.8436, 0.4335, 0.3854], ["Si", 0.0668, 0.0737, 0.6501], ["O", 0.005, 0.8563, 0.0325], ["Zr", 0.5309, 0.5295, 0.7339], ["O", 0.5351, 0.1365, 0.4453], ["O", 0.3946, 0.8792, 0.7421], ["O", 0.8102, 0.4093, 0.5467], ["O", 0.1888, 0.7761, 0.6465], ["O", 0.0281, 0.1948, 0.1492], ["O", 0.4448, 0.0112, 0.0004], ["O", 0.3005, 0.3421, 0.5075], ["O", 0.0368, 0.4859, 0.4522], ["O", 0.0437, 0.604, 0.649], ["O", 0.413, 0.7989, 0.9568], ["O", 0.1016, 0.2607, 0.8862], ["O", 0.5781, 0.867, 0.1018], ["O", 0.8989, 0.9712, 0.4943], ["O", 0.8338, 0.6155, 0.3836], ["O", 0.2813, 0.4265, 0.1991], ["Zr", 0.1338, 0.3124, 0.0388], ["O", 0.827, 0.8498, 0.8219], ["O", 0.9563, 0.0299, 0.7216], ["O", 0.5566, 0.9254, 0.3434], ["O", 0.2558, 0.2186, 0.1369], ["O", 0.3531, 0.0654, 0.5586], ["O", 0.0207, 0.1676, 0.5522], ["O", 0.4493, 0.8401, 0.5025], ["O", 0.7407, 0.7582, 0.2333], ["O", 0.8204, 0.1604, 0.2486], ["O", 0.1296, 0.977, 0.5832], ["O", 0.7593, 0.796, 0.0107], ["O", 0.6135, 0.5883, 0.3034], ["O", 0.31, 0.2778, 0.7922], ["O", 0.3701, 0.5151, 0.382], ["O", 0.7067, 0.3571, 0.326], ["Si", 0.5872, 0.863, 0.4666], ["Si", 0.6688, 0.7654, 0.1134], ["O", 0.8574, 0.5839, 0.987], ["O", 0.1808, 0.605, 0.2745], ["O", 0.1843, 0.2131, 0.3853], ["O", 0.336, 0.0664, 0.3126], ["Si", 0.4697, 0.8001, 0.8307], ["O", 0.0668, 0.6984, 0.4464], ["Si", 0.7111, 0.6768, 0.3457], ["Si", 0.7452, 0.3651, 0.6608], ["Zr", 0.9353, 0.7364, 0.9505], ["Si", 0.8968, 0.1371, 0.1353], ["O", 0.1641, 0.1263, 0.7314], ["O", 0.6904, 0.4726, 0.7183], ["O", 0.1449, 0.9726, 0.1622], ["O", 0.5844, 0.1796, 0.1552], ["Si", 0.0195, 0.9118, 0.1524], ["O", 0.7377, 0.0556, 0.7152], ["O", 0.8431, 0.1807, 0.0139], ["Zr", 0.3793, 0.9068, 0.3263], ["Zr", 0.1046, 0.3173, 0.4953], ["O", 0.023, 0.4332, 0.0494]]}, "run_times": ["r²SCAN and HSE06 on the channel's crystal in our DFT code (8 atoms): 28 s on 16 vCPUs (AMD EPYC).", "melt, quench and vibrations of the glass with PET-MAD, 6 runs (108 atoms): 3,154 to 3,234 s each on 4 vCPUs (AMD EPYC).", "r²SCAN relaxation of the glass in our DFT code, 6 runs (108 atoms): 109 to 678 s each on 16 vCPUs (AMD EPYC, Intel Xeon).", "levels of the glass in our DFT code, once with HSE06 and twice with dielectric-dependent PBE0, 6 runs (108 atoms): 219 to 726 s each on 16 vCPUs (AMD EPYC, Intel Xeon).", "melt and quench of the insulator on the channel with PET-MAD, 10 runs (250 atoms): 702 to 1,395 s each on 16 vCPUs (AMD EPYC, Intel Xeon).", "r²SCAN relaxation of the stack in our DFT code, 10 runs (250 atoms): 202 to 518 s each on 16 vCPUs (AMD EPYC, Intel Xeon)."]}